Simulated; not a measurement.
{"material": "amorphous SiO₂/largely crystalline HfO₂ with an oxide layer of 75% Po and 25% La", "family": "dipole layers between amorphous silica and largely crystalline hafnia", "design": {"dopant": "La", "codopant": "Po", "share": 75}, "added_cations_1e14_per_cm2": {"La": 1.81, "Po": 5.44}, "method": "Learned potentials made this structure. NEP89 quenched the two films, and PET-MAD relaxed them, and then, with every mass set to 25 u, melted the middle of the stack at 5000 K, held it at 3200 K for 4.5 ps, cooled it to 1400 K in 9 ps and then to 100 K, and relaxed it. r²SCAN at 500 eV (PAW, Γ point, dipole correction) then relaxed it for up to 12 steps, towards 0.12 eV/Å. Atoms tagged 0 stayed where the potentials put them, and those tagged 2 moved as one body. The undoped stacks' and crystalline oxides' values were calculated beforehand in the DFT code, with the same PAW files. A threshold shift is the vacuum step of a blank, which is the same stack with a layer of HfO₂, less this stack's.", "check_against_measurements": "This method missed its check: for six elements, differences between mean shifts were 0.32 V off, where 0.25 was allowed and predicting no change gives 0.44. That supports a large change's direction, and not its size. The other quantities are unchecked. No measured shift was compared for Po.", "limits": "There is no silicon channel, gate metal or fixed charge, and the layer was put at the interface by hand. The potentials have no explicit long-range electrostatics. PET-MAD's energies favour large dipoles more than r²SCAN's do, so it probably exaggerates differences between layers. The slab's free faces can set its gap. The melt's height is fixed by an assumed volume for each oxide, which the added thickness mostly repeats.", "note": "This is one small glass. Its step scatters from glass to glass by 0.6 to 1.2 V, depending on the layer, so only the mean of many is a prediction. A state's shares are as the DFT code divides it among the atoms, and another division would give other shares.", "zero_of_the_shifts": "The blank only adds HfO₂ to HfO₂, which should shift nothing, yet its vacuum step lies 0.26 ± 0.05 V from that of the stack with no layer, for an unknown cause. So the zero of these shifts is unsure by about that much, and those from the blank were mostly more negative than the measured ones.", "threshold_shift_of_all_cells_V": {"mean": -0.697, "standard_error": 0.066, "cells": 127, "mean_from_the_stack_with_no_layer": -0.438}, "r2SCAN": {"vacuum_step_hafnia_less_silica_eV": -0.94, "slab_gap_eV": 3.363, "highest_filled_state_shares": {"O": 0.95, "Si": 0.0, "Hf": 0.04, "Po": 0.01, "La": 0.0}, "lowest_empty_state_shares": {"O": 0.47, "Si": 0.01, "Hf": 0.03, "Po": 0.48, "La": 0.01}, "threshold_shift_V": -1.063, "largest_force_left_eV_per_angstrom": 0.206, "dopants": {"La": {"effective_coordination_number": 6.14, "oxygen_bond_angstrom": 2.504, "share_of_its_oxygens_on_Si": 0.38, "share_of_its_oxygens_on_Hf": 0.56}, "Po": {"effective_coordination_number": 3.86, "oxygen_bond_angstrom": 2.102, "share_of_its_oxygens_on_Si": 0.48, "share_of_its_oxygens_on_Hf": 0.48}}, "Si_O_Si_bridges": 41, "oxygens_on_one_Si": 15, "O_O_bonds": 0}, "structure_from_the_learned_potentials": {"cell_angstrom": [10.5, 10.5, 30.0], "elements": "O O Si O Si Si Si O O O O Si O O O O O O O Si O Si O Si O Si Si O O Si O Si O O O O O Si O O Si O Si Si O O Si O O O O Si Si O O O Si O Si O O O O O O O O Si O Si Si O Hf O O Hf O Hf O O Hf O Hf O O O O O Hf Hf O O Hf O O O O Hf O O Hf O O O O O O O Hf Hf O O O O Hf O Hf O Hf Hf O O Hf Hf Hf O O Hf O O Hf O Hf O O O O Hf O Hf O O O O Po O O O Po O O Po O Po Po La O O O O O O O La Po O O", "tags": "01110001101101101001010101101101101111000100010111111011000110001001110122111111122221211221121121211211112212212122222112221121222221112211212111111111111111111111111", "positions_angstrom": [[1.367, 3.552, 9.056], [7.8, 3.81, 10.409], [6.887, 4.864, 9.607], [4.772, 4.209, 12.657], [2.68, 0.043, 7.261], [1.785, 3.06, 7.56], [7.221, 2.867, 5.945], [0.165, 6.596, 13.562], [9.104, 9.714, 11.05], [1.906, 1.447, 7.493], [3.096, 2.664, 14.066], [2.517, 9.656, 11.66], [5.672, 4.278, 8.648], [9.985, 7.964, 16.491], [7.771, 2.05, 12.389], [3.459, 10.0, 8.607], [8.54, 6.813, 14.793], [0.466, 3.497, 6.634], [2.461, 7.602, 8.586], [1.073, 1.913, 11.812], [6.526, 1.433, 5.543], [10.208, 5.957, 12.05], [8.234, 2.994, 7.297], [7.864, 10.447, 10.303], [9.153, 5.465, 6.567], [8.55, 2.54, 11.017], [8.221, 1.262, 16.67], [6.089, 9.77, 6.777], [8.255, 1.424, 9.879], [4.618, 2.891, 13.558], [8.081, 5.749, 8.885], [10.342, 8.712, 10.788], [2.092, 3.122, 11.527], [5.876, 3.805, 6.158], [0.94, 3.124, 15.542], [9.694, 7.239, 11.118], [5.999, 5.654, 10.731], [1.947, 4.312, 10.451], [10.291, 7.312, 7.88], [7.688, 7.738, 7.355], [4.943, 3.433, 7.468], [6.276, 8.263, 15.311], [8.811, 6.591, 7.688], [9.366, 3.856, 6.415], [3.839, 0.305, 6.113], [3.54, 8.807, 10.708], [5.399, 0.698, 6.51], [3.422, 5.025, 10.463], [4.206, 8.482, 19.155], [9.266, 4.772, 12.547], [0.582, 5.52, 16.681], [1.733, 2.013, 14.652], [6.548, 0.968, 12.551], [5.242, 8.067, 8.567], [5.082, 1.642, 12.592], [0.747, 1.736, 13.384], [3.756, 8.474, 9.139], [8.5, 3.417, 5.025], [6.584, 8.789, 7.945], [5.523, 2.742, 14.89], [1.938, 0.618, 11.282], [1.533, 9.385, 6.964], [3.312, 3.668, 7.258], [7.314, 9.8, 8.994], [6.599, 10.436, 11.305], [0.505, 9.265, 9.357], [5.182, 1.82, 7.7], [10.023, 7.799, 14.758], [6.73, 10.462, 13.807], [4.608, 5.417, 11.571], [1.046, 8.33, 8.143], [1.127, 8.767, 11.779], [8.486, 9.675, 23.44], [4.988, 0.61, 24.968], [10.253, 6.278, 19.643], [3.47, 2.472, 20.848], [1.278, 9.504, 21.368], [3.822, 7.639, 17.299], [6.653, 10.034, 19.398], [5.149, 1.653, 20.179], [10.475, 3.48, 20.634], [10.233, 5.543, 23.159], [1.481, 4.424, 23.445], [3.236, 0.287, 23.156], [3.234, 5.534, 23.15], [8.511, 4.132, 21.258], [10.236, 0.292, 23.148], [6.979, 0.254, 16.384], [0.597, 7.109, 18.044], [6.735, 7.01, 24.541], [1.483, 0.609, 24.969], [1.953, 8.495, 17.448], [0.82, 9.978, 16.516], [1.481, 3.051, 24.919], [9.551, 0.42, 16.54], [10.161, 2.364, 11.162], [4.98, 3.052, 24.923], [0.754, 0.382, 19.866], [3.233, 3.008, 22.963], [4.566, 9.532, 17.011], [6.749, 8.485, 20.714], [8.482, 5.862, 24.975], [3.239, 3.761, 19.353], [1.648, 4.532, 21.344], [7.079, 7.047, 19.198], [9.651, 1.632, 20.188], [10.234, 8.266, 22.962], [6.734, 8.264, 22.958], [6.836, 5.493, 20.654], [10.235, 7.013, 24.547], [4.985, 5.861, 24.964], [2.112, 7.138, 20.669], [10.236, 3.016, 22.961], [5.121, 6.645, 20.888], [3.235, 7.007, 24.537], [3.235, 8.26, 22.954], [10.236, 1.759, 24.542], [6.736, 0.291, 23.151], [6.736, 1.757, 24.546], [3.306, 5.549, 20.458], [4.77, 4.203, 21.364], [8.486, 0.609, 24.969], [1.484, 9.674, 23.44], [3.235, 1.757, 24.547], [10.0, 7.824, 20.889], [1.48, 2.023, 20.891], [8.484, 8.304, 24.914], [3.183, 8.8, 20.868], [4.984, 8.302, 24.912], [8.487, 3.051, 24.916], [4.984, 4.419, 23.444], [6.736, 5.539, 23.153], [8.485, 4.426, 23.446], [3.044, 0.235, 19.993], [2.046, 0.655, 15.435], [5.417, 6.326, 17.183], [1.487, 8.303, 24.913], [4.986, 9.673, 23.44], [3.196, 9.441, 13.132], [4.792, 0.05, 18.872], [1.487, 5.862, 24.97], [5.052, 9.486, 21.41], [6.73, 3.012, 22.965], [8.193, 6.914, 21.303], [1.899, 4.084, 17.426], [4.81, 1.552, 17.394], [1.264, 0.65, 18.043], [8.478, 9.469, 21.308], [2.626, 7.479, 13.646], [9.177, 9.052, 14.038], [2.618, 6.059, 18.318], [7.305, 8.342, 13.633], [0.928, 5.418, 11.085], [5.119, 0.52, 15.627], [7.273, 7.144, 17.042], [9.448, 4.434, 14.889], [7.752, 2.028, 18.103], [6.65, 4.116, 19.25], [1.03, 8.579, 14.781], [3.566, 7.252, 15.35], [4.33, 6.745, 12.432], [7.916, 5.141, 16.799], [0.428, 3.656, 18.69], [7.393, 1.698, 20.623], [6.538, 3.59, 17.272], [8.145, 2.643, 15.779], [10.406, 8.885, 19.222]]}, "structure_after_r2SCAN": {"cell_angstrom": [10.5, 10.5, 30.0], "elements": "O O Si O Si Si Si O O O O Si O O O O O O O Si O Si O Si O Si Si O O Si O Si O O O O O Si O O Si O Si Si O O Si O O O O Si Si O O O Si O Si O O O O O O O O Si O Si Si O Hf O O Hf O Hf O O Hf O Hf O O O O O Hf Hf O O Hf O O O O Hf O O Hf O O O O O O O Hf Hf O O O O Hf O Hf O Hf Hf O O Hf Hf Hf O O Hf O O Hf O Hf O O O O Hf O Hf O O O O Po O O O Po O O Po O Po Po La O O O O O O O La Po O O", "tags": "01110001101101101001010101101101101111000100010111111011000110001001110122111111122221211221121121211211112212212122222112221121222221112211212111111111111111111111111", "positions_angstrom": [[1.367, 3.552, 9.056], [7.846, 3.784, 10.402], [6.914, 4.838, 9.606], [4.937, 4.16, 12.644], [2.68, 0.043, 7.261], [1.785, 3.06, 7.56], [7.221, 2.867, 5.945], [0.368, 6.624, 13.552], [9.092, 9.658, 11.063], [1.906, 1.447, 7.493], [3.19, 2.798, 14.096], [2.555, 9.641, 11.69], [5.672, 4.278, 8.648], [10.154, 7.98, 16.539], [7.782, 2.018, 12.378], [3.459, 10.0, 8.607], [8.766, 6.784, 14.827], [0.466, 3.497, 6.634], [2.461, 7.602, 8.586], [1.125, 1.904, 11.863], [6.526, 1.433, 5.543], [10.336, 5.963, 12.081], [8.234, 2.994, 7.297], [7.886, 10.431, 10.298], [9.153, 5.465, 6.567], [8.591, 2.51, 11.028], [8.453, 1.252, 16.657], [6.089, 9.77, 6.777], [8.339, 1.393, 9.883], [4.734, 2.897, 13.617], [8.081, 5.749, 8.885], [10.374, 8.705, 10.805], [2.131, 3.108, 11.528], [5.876, 3.805, 6.158], [1.103, 3.104, 15.659], [9.765, 7.22, 11.149], [6.053, 5.642, 10.731], [2.002, 4.29, 10.446], [10.291, 7.312, 7.88], [7.688, 7.738, 7.355], [4.943, 3.433, 7.468], [6.484, 8.172, 15.342], [8.811, 6.591, 7.688], [9.366, 3.856, 6.415], [3.839, 0.305, 6.113], [3.556, 8.793, 10.709], [5.399, 0.698, 6.51], [3.5, 4.947, 10.454], [4.48, 8.408, 19.208], [9.396, 4.791, 12.603], [0.797, 5.51, 16.732], [1.885, 2.053, 14.701], [6.588, 0.913, 12.56], [5.242, 8.067, 8.567], [5.125, 1.577, 12.715], [0.869, 1.772, 13.452], [3.756, 8.474, 9.139], [8.5, 3.417, 5.025], [6.584, 8.789, 7.945], [5.622, 2.742, 14.959], [1.984, 0.612, 11.324], [1.533, 9.385, 6.964], [3.312, 3.668, 7.258], [7.314, 9.8, 8.994], [6.598, 10.444, 11.271], [0.505, 9.265, 9.357], [5.182, 1.82, 7.7], [10.177, 7.818, 14.806], [6.826, 10.375, 13.779], [4.67, 5.364, 11.568], [1.046, 8.33, 8.143], [1.154, 8.779, 11.795], [8.814, 9.585, 23.517], [5.316, 0.521, 25.044], [10.542, 6.337, 19.682], [3.79, 2.452, 20.903], [1.576, 9.432, 21.43], [4.03, 7.613, 17.342], [6.939, 9.931, 19.438], [5.447, 1.585, 20.218], [10.787, 3.376, 20.764], [10.561, 5.453, 23.236], [1.809, 4.334, 23.521], [3.564, 0.197, 23.233], [3.562, 5.445, 23.226], [8.835, 4.055, 21.331], [10.564, 0.202, 23.225], [7.249, 0.206, 16.332], [0.819, 7.121, 18.056], [7.064, 6.921, 24.618], [1.812, 0.519, 25.046], [2.182, 8.504, 17.448], [1.07, 10.017, 16.547], [1.809, 2.962, 24.996], [9.823, 0.476, 16.506], [10.195, 2.337, 11.24], [5.309, 2.963, 24.999], [1.098, 0.329, 19.898], [3.561, 2.919, 23.039], [4.83, 9.489, 17.047], [7.033, 8.385, 20.782], [8.811, 5.773, 25.052], [3.542, 3.734, 19.377], [1.994, 4.444, 21.405], [7.397, 6.983, 19.224], [9.978, 1.557, 20.254], [10.562, 8.176, 23.039], [7.063, 8.174, 23.035], [7.198, 5.41, 20.727], [10.563, 6.923, 24.624], [5.313, 5.772, 25.041], [2.459, 7.065, 20.761], [10.564, 2.926, 23.038], [5.486, 6.576, 20.947], [3.564, 6.918, 24.614], [3.563, 8.171, 23.03], [10.564, 1.67, 24.619], [7.065, 0.202, 23.228], [7.064, 1.668, 24.623], [3.633, 5.491, 20.523], [5.066, 4.128, 21.429], [8.814, 0.52, 25.045], [1.813, 9.585, 23.517], [3.563, 1.668, 24.624], [10.304, 7.85, 20.95], [1.817, 1.953, 20.953], [8.812, 8.215, 24.991], [3.492, 8.738, 20.947], [5.312, 8.213, 24.988], [8.815, 2.961, 24.993], [5.312, 4.33, 23.52], [7.064, 5.449, 23.229], [8.813, 4.337, 23.523], [3.33, 0.14, 20.021], [2.288, 0.678, 15.428], [5.618, 6.3, 17.248], [1.815, 8.213, 24.99], [5.314, 9.584, 23.517], [3.28, 9.431, 13.134], [5.086, -0.026, 18.927], [1.815, 5.772, 25.047], [5.364, 9.424, 21.469], [7.058, 2.923, 23.042], [8.505, 6.858, 21.351], [2.09, 4.09, 17.525], [5.115, 1.513, 17.462], [1.555, 0.679, 18.062], [8.774, 9.415, 21.366], [2.739, 7.488, 13.703], [9.32, 9.047, 14.053], [2.83, 6.05, 18.346], [7.477, 8.31, 13.672], [1.028, 5.425, 11.086], [5.344, 0.499, 15.69], [7.474, 7.062, 17.111], [9.639, 4.432, 14.951], [8.004, 1.957, 18.122], [6.961, 4.06, 19.3], [1.182, 8.598, 14.813], [3.734, 7.264, 15.375], [4.331, 6.668, 12.424], [8.095, 5.09, 16.838], [0.671, 3.662, 18.812], [7.71, 1.534, 20.693], [6.769, 3.502, 17.377], [8.301, 2.642, 15.794], [10.717, 8.919, 19.268]]}, "run_times": ["melt and quench of 2 cells with the learned potential PET-MAD, 64 runs (167 atoms): 2,121 to 5,614 s each on 4 vCPUs (AMD EPYC, Intel Xeon).", "r²SCAN relaxation, 128 runs (167 atoms): 525 to 2,650 s each on 16 vCPUs (AMD EPYC, Intel Xeon).", "HSE06 single point, 4 runs (167 atoms): 605 to 1,013 s each on 16 vCPUs (AMD EPYC)."]}